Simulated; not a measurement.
{"formula": "RuRhPt6", "space_group": "C2/m", "property": "magnetic moments under pressure", "method": {"name": "r²SCAN, from cells of slightly less and more volume with the shape and atoms relaxed, at 0 K", "program": "dft", "known_error": "In our tests of r²SCAN on three strongly magnetic metals, the net moment's fall with pressure was within 12% of the measured one in two of them, but three times too small in YFe₂, and in 29 crystals whose d ln m/d ln V was 1 or more, another meta-GGA found no magnetic order in half, and typically differed by a factor of two in the rest."}, "notes": ["The values leave out spin–orbit coupling.", "The remaining notes are on the crystal's structure and ground state.", "The magnetic orders were compared without spin–orbit coupling, which is strong on Ru, and can change which is lowest.", "r²SCAN can give a metal moments that are too large, or that the real one lacks, and can choose the wrong order."], "values": {"log_moment_slope_with_log_volume": 7.44, "hydrostatic_bulk_modulus_GPa": 255}, "structure": {"cell": {"a": 8.772, "b": 3.899, "c": 7.795, "beta": 116.42}, "sites": [["Ru", "2a", 0, 0, 0], ["Rh", "2c", 0, 0, 0.5], ["Pt", "4i", 0.2498, 0, 0.8756], ["Pt", "4i", 0.2505, 0, 0.3746], ["Pt", "4i", 0.4989, 0, 0.7529]], "relaxed_in": "r²SCAN", "starting_structure": "a calculated one from the Alexandria database"}, "ground_state": {"method": "r²SCAN", "program": "dft", "energy_above_hull_meV_per_atom": 16, "magnetic_order": "ferromagnetic"}, "notes_on_the_results": {"notes": ["With 2% less and more volume (steps of 0.02 in ln V), and the shape and atoms relaxed, in the same magnetic order, the pressure changes by +5.39 and −4.83 GPa, which is a bulk modulus of 255 GPa. Each 1% of volume changes a by 0.37%, b by 0.31% and c by 0.31%, and the angles too.", "The integral of the spin density's size, which is 0.39 μB per atom, changes by −16.09% when squeezed and by +13.68% when stretched, so d ln m/d ln V is 7.44. The net moment changes by −0.452 and +0.383 μB per formula unit."]}, "run_times": {"this_property": ["r²SCAN relaxation in a fixed cell, 11 runs (8 atoms, 810 k-points, spin-polarised): from 16 s (1 step) to 1.7 min (2 steps) on 16 vCPUs, summing to 11 min."]}}